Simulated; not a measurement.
{"formula": "BaPbCr2O8", "space_group": "C2/m", "property": "effective masses", "method": {"name": "r²SCAN without spin–orbit coupling or phonons, as the bare bands' conductivity masses, averaged over each edge's carriers at 300 K", "program": "The DFT code and BoltzTraP2 26.3.1", "known_error": "We have no test on bands as narrow as its holes', whose masses depend strongly on the functional, and whose real carriers often hop as small polarons, while in our tests the electrons' masses of 12 semiconductors were 8% off HSE06's."}, "notes": ["A carrier's mass is the harmonic mean over directions.", "The distance to the next band is the least at one k-point, among the states within 0.1 eV of the edge.", "Spin–orbit coupling on its heavy atoms can change the masses markedly.", "Coordinates of k are in the reciprocal axes of the conventional cell.", "The remaining notes are on the crystal's structure and ground state.", "The gap in r²SCAN is typically 20 to 30% too narrow, by our tests."], "caution": "Some of these results are doubtful; see the notes after them.", "structure": {"cell": {"a": 8.471, "b": 5.712, "c": 8.536, "beta": 92.68}, "sites": [["Ba", "2a", 0, 0, 0], ["Pb", "2c", 0, 0, 0.5], ["Cr", "4i", 0.4022, 0, 0.7405], ["O", "4i", 0.2863, 0, 0.5832], ["O", "4i", 0.3089, 0, 0.904], ["O", "8j", 0.0128, 0.2617, 0.7375]], "relaxed_in": "r²SCAN", "starting_structure": "a calculated one from the Open Quantum Materials Database"}, "values": {"electron_mass_mₑ": 2.2, "electron_masses_by_direction_mₑ": {"along b": 1.4, "at 15° from a": 2.1, "at 15° from the normal to the ab plane": 6.7}, "electron_density_of_states_mass_mₑ": 2.6, "effective_density_of_conduction_states_at_300_K_per_cm3": 1e+20, "conduction_bottom_at": "zone-boundary point k = (1, 0, 0)", "distance_to_the_next_conduction_band_eV": 0.19, "hole_mass_mₑ": 6.4, "hole_masses_by_direction_mₑ": {"at 13° from [101]": 3.3, "along b": 11, "at 13° from [10−1]": 13}, "hole_density_of_states_mass_mₑ": 8.8, "effective_density_of_valence_states_at_300_K_per_cm3": 6.5e+20, "valence_top_at": "Γ", "distance_to_the_next_valence_band_eV": 0.44}, "ground_state": {"method": "r²SCAN", "program": "dft", "energy_above_hull_meV_per_atom": 55, "magnetic_order": "none"}, "notes_on_the_results": {"notes": ["With spin–orbit coupling the valence top is at a point near k = (0.22, 0, −0.14), so the holes' masses may differ from these."]}, "run_times": {"this_property": ["r²SCAN single point with band energies, 2 runs (12 atoms, 48 k-points): 12 s (bands at 1 k-point) and 26 s (bands at 78 k-points) on 4 vCPUs (Intel Xeon).", "r²SCAN single point with band energies, 4 runs (12 atoms, 48 k-points): from 18 s (bands at 226 k-points) to 28 s (bands at 292 k-points) on 16 vCPUs, summing to 94 s.", "BoltzTraP2, band interpolation and Boltzmann transport (12 atoms, 4 bands, 556 irreducible k-points): 5 s on 4 vCPUs (AMD EPYC).", "Together these used 28 vCPU-minutes."]}}